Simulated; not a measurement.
{"formula": "ZrV(PO4)2", "space_group": "C2/m", "property": "Bader charges", "method": {"name": "r²SCAN+U (U = 1 eV on V), with Bader's analysis of the density", "program": "our DFT code", "known_error": "In our tests on over 100 crystals, our DFT code's and VASP's mean charges of an element differed by 0.01 e in the median, and by about 0.3 e at most, in perchlorates, where our DFT code's match a calculation with all the electrons."}, "notes": ["A Bader charge is not an oxidation state: in a salt it's usually smaller, and in an alloy it also counts how the atoms share the space.", "Our own script averages the atoms' charges, and gives any maximum of the density on a bond between two like atoms of a non-metal or metalloid to those atoms.", "The remaining notes are on the crystal's structure and ground state.", "In our tests on oxides, the gap in r²SCAN with a U missed measured ones by 0.5 eV on average, and was about as often too wide as too narrow.", "r²SCAN+U can choose the wrong magnetic order, or give one to a crystal that really has none."], "values": {"mean_charges_e": {"Zr": 2.77, "V": 1.62, "P": 3.88, "O": -1.52}, "mean_basin_volumes_Å3": {"Zr": 10.2, "V": 10.5, "P": 2.8, "O": 14.6}}, "structure": {"cell": {"a": 8.161, "b": 5.363, "c": 6.537, "beta": 90.92}, "sites": [["Zr", "2a", 0, 0, 0], ["V", "2c", 0, 0, 0.5], ["P", "4i", 0.3502, 0, 0.7421], ["O", "4i", 0.2441, 0, 0.9347], ["O", "4i", 0.2528, 0, 0.5479], ["O", "8j", 0.0369, 0.2635, 0.2411]], "relaxed_in": "r²SCAN+U (U = 1 eV on V)", "starting_structure": "a calculated one from the Alexandria database"}, "ground_state": {"method": "r²SCAN+U", "program": "our DFT code", "energy_above_hull_meV_per_atom": 44, "magnetic_order": "antiferromagnetic"}, "run_times": {"this_property": ["Our DFT code, r²SCAN+U single point with Bader charges (24 atoms, 150 k-points, spin-polarised): 46 s on 16 vCPUs (AMD EPYC)."]}}